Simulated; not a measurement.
{"formula": "CeVO4", "space_group": "I4_1/amd", "property": "the elastic constants, and the bulk, shear and Young's moduli", "method": {"name": "small strains, starting from the crystal as relaxed in vdW-DF3-opt2", "program": "VASP 6.6.1", "run_in": "vdW-DF3-opt2", "as_run": ["VASP strained the relaxed crystal, in vdW-DF3-opt2."], "in_general": "The cell is strained slightly along each independent direction, its atoms are relaxed, and the elastic constants are read from the stresses, in the ground state's own method and magnetic order. The moduli are Hill's means for a dense polycrystal at 0 K. They say how a perfect crystal gives at first, and nothing of when it yields or breaks. Our DFT code, VASP or ABINIT gives the forces and stresses, and our own scripts fit the constants to them. Outside our DFT code they also relax the atoms, and they correct VASP's stress for its cutoff.", "caveats": ["The ground state's runs didn't search the filling of the open d or f shell, so a state of lower energy, perhaps with a gap, may have been missed."]}, "notes": ["VASP strained the relaxed crystal, in vdW-DF3-opt2."], "caution": "Some of these results are doubtful; see the notes after them.", "values": {"bulk_modulus_in_GPa": 118, "shear_modulus_in_GPa": 42, "Young's_modulus_in_GPa": 112}, "structure": {"origin_choice": 2, "cell": {"a": 7.302, "c": 6.449}, "sites": [["Ce", "4a", 0, 0.75, 0.125], ["V", "4b", 0, 0.25, 0.375], ["O", "16h", 0, 0.0677, 0.2036]], "relaxed_in": "vdW-DF3-opt2", "starting_structure": "a measured one from the Crystallography Open Database"}, "notes_on_the_results": {"notes": ["Elastic constants in GPa (atoms relaxed under strains of about 2%, x along a and y in the plane of a and b): C₁₁ = 213, C₁₂ = 34.2, C₁₃ = 75.4, C₃₃ = 287, C₄₄ = 39.5, C₆₆ = 10.7.", "A polycrystal, by Hill's mean: bulk modulus 118 GPa, shear modulus 41.6 GPa, Young's modulus 112 GPa, Poisson's ratio 0.34. The crystal is so anisotropic that the mean is only a rough guide, since Reuss's and Voigt's bounds put the shear modulus between 29.9 and 53.2 GPa."]}, "run_times": {"this_calculation": ["The learned potential PET-OMat, finite-difference Hessian to precondition DFT's relaxation, 5 runs (12 atoms): 12 to 14 s each on 4 vCPUs (Intel Xeon), summing to 66 s.", "VASP, vdW-DF3-opt2 relaxation in a fixed cell for the elastic constants, 5 runs (12 atoms, 10×10×10 k-mesh, spin-polarised): from 37 min (2 steps) to 2.7 h (5 steps) on 16 vCPUs, summing to 6.6 h.", "Together these used 106 vCPU-hours."]}}